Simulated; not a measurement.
{"material": "P6₃/mmc Cr₂AlC(0001) on Pnma CoB(110)", "family": "joints between two conductors", "design": {"substrate": "CoB", "film": "Cr2AlC", "fit": 1}, "method": "One abrupt interface between two stoichiometric slabs in vacuum, at 0 K, with the film strained to the substrate. Each crystal was relaxed beforehand in r²SCAN+rVV10 in VASP. The learned potential PET-MAD ranked its faces and endings, and with D3 chose the arrangement, and but for a ferromagnet set the film's thinning and inner displacements and each slab's far face, which DFT holds as they are. r²SCAN+rVV10 in our DFT code (PAW, 480 eV, dipole correction) relaxed up to 6 Å on each side of the interface, and the same atoms of each slab alone, for up to three pairs of endings. The values are those of the pair with the highest work of separation less what its two cuts cost in the potential.", "check_against_measurements": {"summary": "The works were compared with published values for 30 pairs. The 6 pairs of solid elements, whose values rest on estimated surface energies, were 0.27 J/m² off (root mean square), but the 24 of a metal on a carbide, nitride or boride, mostly measured as liquid drops and then raised by 28% (the median by which the solid metals' calculated surface energies exceed their liquids' measured surface tensions), were 1.3 J/m² too high on average, and their differences hardly beat predicting none (1.15 against 1.26 J/m²). The work functions of 41 faces, nearly all of elements, were 0.31 eV off, and 0.11 eV too low on average. Works between other compounds, and the distance, are unchecked. About a fifth of the library was added after this comparison: most of its magnets, ordered alloys and semimetals, every crystal of over 24 atoms, and those with Pr, Nd or a noble gas.", "properties": {"work of separation": {"bar": "missed, with an error in a change of 1.18 J/m², against a bar of 0.45 and 1.44 for predicting no change", "least_change_taken_as_resolved": "1.45 J/m²"}, "contact potential": {"bar": "missed, with an error in a change of 0.41 eV, against a bar of 0.30 and 0.82 for predicting no change", "least_change_taken_as_resolved": "0.45 eV"}}}, "known_limit": "Where a line on other endings gives only their values, their warnings weren't printed. Such an ending may have a field, charge in its bands, next to no gap or rearranged atoms, as about half of those in a test of junctions did.", "warnings": ["Nothing tests whether the two crystals would react, or whether this interface could be grown. Other faces, endings or oxygen contents can give very different values."], "caution": "Some of these results are doubtful; see the notes after them.", "substrate": {"formula": "CoB", "space_group": "Pnma", "lattice_lengths_A": [5.106, 3.041, 3.88], "face": "(110)", "cells_in_the_ending": 1, "outer_planes_before_relaxing": "B, Co at 0.4 Å, Co at 0.8 Å, B₂ at 1.2 Å", "bare_work_function_eV": 5.31}, "film": {"formula": "Cr2AlC", "space_group": "P6_3/mmc", "lattice_lengths_A": [2.824, 2.824, 12.603], "face": "(0001)", "cells_in_the_ending": 1, "outer_planes_before_relaxing": "Cr, C at 1.1 Å, Cr at 2.1 Å", "bare_work_function_eV": 4.79}, "fit": "14 cells of Cr₂AlC(0001) on 4 of CoB(110), with [7-5-20] along [1-12], in 92.2 Å² and 240 atoms; the film is strained by +0.0% and −4.6% in the plane and +1.1% along its normal", "values": {"work_of_separation_J_per_m2": 5.15, "shortest_distance_across_A": 2.03, "contact_potential_eV": -0.52}, "standard_errors": {"work_of_separation_J_per_m2": 0.07, "contact_potential_eV": 0.04, "shortest_distance_across_A": 0.01}, "definitions": {"work_of_separation_J_per_m2": "The energy to part the interface into two relaxed slabs, with the film still strained.", "shortest_distance_across_A": "The shortest distance between an atom of the substrate and one of the film.", "contact_potential_eV": "The film's work function less the substrate's, on the bare faces that join.", "standard_errors": "Rough allowances for tied endings, a field in a slab or charge in r²SCAN's bands. They aren't statistical, and leave out the method's own error."}, "search": ["the learned potential PET-MAD, with D3's dispersion, relaxed 128 placings of 4 pairs of endings, and has a work of separation of 5.15 J/m² for this one", "CoB ends, before relaxing and in one cell of its face, in B, Co at 0.4 Å, Co at 0.8 Å, B₂ at 1.2 Å", "Cr₂AlC ends, before relaxing and in one cell of its face, in Cr, C at 1.1 Å, Cr at 2.1 Å"], "other_endings": ["in the same DFT with CoB ending in Co, B₂ at 0.5 Å, Co at 0.9 Å, Co at 1.3 Å, which ranks 0.03 J/m² behind: contact potential −0.44 eV and work of separation 5.00 J/m²", "in the same DFT with Cr₂AlC ending in Al, Cr at 2.1 Å, which ranks 1.11 J/m² behind: contact potential −0.82 eV and work of separation 4.03 J/m²", "another pair of endings ties with the first, in this ranking or in the potential's alone, so its values could have come first"], "bonding": "shortest distance across 2.03 Å (Cr–B, the film's atom first); contacts within 1.17 times their covalent radii and 0.7 Å of both atoms' shortest: Cr–B 18.4 per nm² at 2.03–2.59 Å, Cr–Co 24.9 per nm² at 2.18–3.02 Å", "structure": {"cell_A": [[7.76, 5.943, 0.0], [-7.76, 5.943, 0.0], [0.0, 0.0, 35.84]], "symbols": "B Co Co B B Co Co B B Co Co B B Co Co B B Co Co B B Co Co B B Co Co B B Co Co B B Co Co B B Co Co B B Co Co B B Co Co B B Co Co B B Co Co B B Co Co B B Co Co B B Co Co B B Co Co B B Co Co B B Co Co B B Co Co B B Co Co B B Co Co B B Co Co B B Co Co B B Co Co B B Co Co B B Co Co B B Co Co B B Co Co B B Co Co B B Co Co B Al Cr C Cr Al Cr C Cr Al Cr C Cr Al Cr C Cr Al Cr C Cr Al Cr C Cr Al Cr C Cr Al Cr C Cr Al Cr C Cr Al Cr C Cr Al Cr C Cr Al Cr C Cr Al Cr C Cr Al Cr C Cr Al Cr C Cr Al Cr C Cr Al Cr C Cr Al Cr C Cr Al Cr C Cr Al Cr C Cr Al Cr C Cr Al Cr C Cr Al Cr C Cr Al Cr C Cr Al Cr C Cr Al Cr C Cr Al Cr C Cr Al Cr C Cr", "substrate_atoms": 128, "positions_from_the_learned_potential_A": [[5.27, 6.05, 6.87], [-0.49, 11.42, 7.19], [-3.36, 7.7, 7.62], [-1.43, 7.16, 7.71], [4.36, 3.75, 7.92], [-1.45, 9.09, 8.37], [5.32, 5.45, 8.78], [-0.5, 10.76, 9.07], [-2.4, 7.49, 9.31], [-0.5, 6.84, 9.71], [-3.4, 9.21, 10.03], [-1.46, 8.57, 10.39], [4.35, 5.27, 10.59], [-1.46, 10.57, 10.99], [-2.43, 6.99, 11.33], [-0.49, 6.33, 11.72], [-2.43, 9.02, 11.89], [-0.48, 8.37, 12.26], [4.36, 4.8, 12.61], [-1.48, 10.1, 12.97], [-3.41, 6.78, 13.21], [-1.48, 6.16, 13.59], [-2.43, 8.5, 13.89], [-0.49, 7.82, 14.28], [5.34, 4.65, 14.42], [-0.51, 9.88, 14.72], [-3.45, 6.24, 15.3], [6.33, 5.69, 15.72], [-3.38, 8.22, 15.81], [-1.5, 7.57, 16.07], [5.32, 4.08, 16.27], [-0.67, 9.28, 16.63], [1.39, 6.05, 6.87], [3.39, 5.48, 7.19], [0.52, 1.76, 7.62], [-5.31, 7.16, 7.71], [0.48, 3.75, 7.92], [2.43, 3.15, 8.37], [1.44, 5.45, 8.78], [3.38, 4.82, 9.07], [1.48, 1.55, 9.31], [-4.38, 6.84, 9.71], [0.48, 3.27, 10.03], [2.42, 2.63, 10.39], [0.47, 5.27, 10.59], [2.42, 4.63, 10.99], [-6.31, 6.99, 11.33], [-4.37, 6.33, 11.72], [1.45, 3.08, 11.89], [-4.36, 8.37, 12.27], [0.48, 4.79, 12.63], [2.42, 4.14, 12.98], [0.49, 0.85, 13.22], [-5.34, 6.16, 13.58], [1.48, 2.55, 13.94], [-4.35, 7.83, 14.32], [1.49, 4.59, 14.43], [3.42, 3.96, 14.75], [-7.28, 6.26, 15.28], [2.48, 5.61, 15.72], [0.5, 2.24, 15.99], [-5.31, 7.62, 16.16], [1.46, 3.97, 16.3], [3.47, 3.47, 16.71], [-6.37, 6.05, 6.87], [-4.37, 5.48, 7.19], [0.52, 7.7, 7.62], [2.45, 7.16, 7.71], [0.48, 9.7, 7.92], [2.43, 9.09, 8.37], [-6.32, 5.45, 8.78], [-4.38, 4.82, 9.07], [1.48, 7.49, 9.31], [3.38, 6.84, 9.71], [0.48, 9.21, 10.03], [2.42, 8.57, 10.39], [0.47, 11.21, 10.59], [-5.34, 4.63, 10.99], [1.45, 6.99, 11.33], [3.39, 6.33, 11.72], [1.45, 9.02, 11.89], [3.4, 8.36, 12.29], [0.49, 10.74, 12.61], [-5.36, 4.13, 13.02], [0.48, 6.78, 13.2], [2.43, 6.18, 13.6], [1.44, 8.49, 13.93], [3.39, 7.85, 14.37], [1.45, 10.57, 14.47], [-4.4, 3.93, 14.85], [0.48, 6.19, 15.29], [-5.35, 5.62, 15.81], [0.42, 8.2, 15.78], [2.32, 7.54, 16.14], [1.27, 9.94, 16.34], [3.22, 9.42, 16.79], [-2.49, 6.05, 6.87], [-0.49, 5.48, 7.19], [4.4, 7.7, 7.62], [-1.43, 1.22, 7.71], [-3.4, 3.75, 7.92], [-1.45, 3.15, 8.37], [-2.44, 5.45, 8.78], [-0.5, 4.82, 9.07], [5.36, 7.49, 9.31], [-0.5, 0.89, 9.71], [-3.4, 3.27, 10.03], [-1.46, 2.63, 10.39], [-3.41, 5.27, 10.59], [-1.46, 4.63, 10.99], [5.33, 6.99, 11.33], [-0.49, 0.39, 11.72], [-2.43, 3.08, 11.89], [-0.48, 2.43, 12.3], [-3.41, 4.77, 12.63], [-1.49, 4.13, 13.01], [4.36, 6.81, 13.24], [6.31, 6.2, 13.58], [-2.45, 2.56, 13.98], [-0.44, 1.91, 14.34], [-2.46, 4.59, 14.46], [-0.48, 3.88, 14.77], [4.37, 6.3, 15.34], [-1.54, 5.63, 15.66], [4.3, 8.22, 16.01], [-1.38, 1.71, 16.16], [-2.39, 3.95, 16.37], [-0.36, 4.78, 16.58], [-4.46, 4.78, 28.97], [-4.27, 6.34, 26.79], [-2.99, 5.36, 25.71], [-4.48, 4.8, 24.61], [-4.3, 6.41, 22.52], [-4.44, 4.89, 20.47], [-2.97, 5.4, 19.28], [-4.32, 6.37, 18.12], [1.64, 8.6, 28.97], [1.83, 10.16, 26.79], [3.11, 9.18, 25.71], [1.62, 8.62, 24.61], [1.79, 10.2, 22.51], [1.59, 8.59, 20.47], [3.13, 9.17, 19.56], [1.94, 10.14, 18.41], [-0.03, 6.48, 28.97], [0.16, 8.04, 26.79], [1.45, 7.06, 25.71], [-0.04, 6.5, 24.61], [0.11, 8.07, 22.5], [-0.08, 6.52, 20.31], [1.46, 7.07, 19.29], [0.25, 8.07, 18.04], [-1.69, 4.36, 28.97], [-1.5, 5.91, 26.79], [-0.22, 4.94, 25.71], [-1.7, 4.38, 24.61], [-1.53, 5.96, 22.49], [-1.68, 4.4, 20.4], [-0.23, 4.93, 19.23], [-1.51, 5.87, 18.02], [0.53, 11.15, 28.97], [0.72, 0.82, 26.79], [-5.76, 5.78, 25.71], [0.51, 11.17, 24.61], [0.69, 0.86, 22.5], [0.51, 11.21, 20.39], [-5.75, 5.83, 19.3], [0.75, 0.83, 17.99], [-1.14, 9.03, 28.97], [-0.95, 10.58, 26.79], [0.34, 9.6, 25.71], [-1.15, 9.05, 24.61], [-0.97, 10.61, 22.48], [-1.16, 9.04, 20.34], [0.35, 9.58, 19.32], [-0.84, 10.59, 18.16], [-2.8, 6.9, 28.97], [-2.61, 8.46, 26.79], [-1.32, 7.48, 25.71], [-2.81, 6.93, 24.61], [-2.63, 8.51, 22.48], [-2.79, 6.95, 20.36], [-1.3, 7.48, 19.17], [-2.62, 8.46, 18.12], [-0.58, 1.81, 28.97], [-0.39, 3.37, 26.79], [0.89, 2.39, 25.71], [-0.6, 1.83, 24.61], [-0.42, 3.4, 22.5], [-0.59, 1.82, 20.39], [0.85, 2.34, 19.29], [-0.38, 3.33, 18.08], [5.52, 5.63, 28.97], [5.71, 7.19, 26.79], [6.99, 6.21, 25.71], [5.5, 5.65, 24.61], [5.7, 7.2, 22.52], [5.51, 5.64, 20.35], [7.01, 6.23, 19.24], [5.69, 7.19, 18.19], [3.85, 3.51, 28.97], [4.04, 5.07, 26.79], [5.33, 4.09, 25.71], [3.84, 3.53, 24.61], [4.01, 5.1, 22.49], [3.84, 3.55, 20.38], [5.33, 4.08, 19.22], [4.02, 5.04, 18.15], [-5.57, 7.33, 28.97], [2.38, 2.94, 26.79], [-4.1, 7.91, 25.71], [-5.58, 7.35, 24.61], [2.34, 2.99, 22.49], [-5.6, 7.37, 20.41], [-4.08, 7.9, 19.28], [2.36, 2.92, 18.3], [4.41, 8.18, 28.97], [-3.16, 3.79, 26.79], [-1.88, 2.81, 25.71], [4.39, 8.2, 24.61], [-3.18, 3.83, 22.52], [4.44, 8.15, 20.49], [-1.87, 2.79, 19.33], [-3.21, 3.78, 18.4], [2.74, 6.06, 28.97], [2.93, 7.61, 26.79], [4.22, 6.63, 25.71], [2.73, 6.08, 24.61], [2.9, 7.64, 22.52], [2.72, 6.08, 20.39], [4.21, 6.63, 19.3], [2.97, 7.7, 18.3], [1.08, 3.93, 28.97], [1.27, 5.49, 26.79], [2.56, 4.51, 25.71], [1.07, 3.96, 24.61], [1.22, 5.53, 22.49], [1.04, 3.96, 20.35], [2.53, 4.54, 19.27], [1.24, 5.53, 18.1]], "relaxed_positions_A": [[5.27, 6.05, 6.87], [-0.49, 11.42, 7.19], [-3.36, 7.7, 7.62], [-1.43, 7.16, 7.71], [4.36, 3.75, 7.92], [-1.45, 9.09, 8.37], [5.32, 5.45, 8.78], [-0.5, 10.76, 9.07], [-2.4, 7.49, 9.31], [-0.5, 6.84, 9.71], [-3.4, 9.21, 10.03], [-1.46, 8.57, 10.39], [4.35, 5.27, 10.59], [-1.46, 10.57, 10.99], [-2.43, 6.99, 11.33], [-0.49, 6.33, 11.72], [-2.43, 9.02, 11.89], [-0.49, 8.38, 12.26], [4.37, 4.8, 12.63], [-1.47, 10.11, 12.99], [-3.4, 6.8, 13.21], [-1.46, 6.19, 13.6], [-2.44, 8.52, 13.91], [-0.5, 7.85, 14.3], [5.33, 4.69, 14.44], [-0.52, 9.92, 14.76], [-3.43, 6.27, 15.33], [6.32, 5.74, 15.78], [-3.38, 8.25, 15.82], [-1.51, 7.6, 16.12], [5.33, 4.11, 16.31], [-0.67, 9.32, 16.67], [1.39, 6.05, 6.87], [3.39, 5.48, 7.19], [0.52, 1.76, 7.62], [-5.31, 7.16, 7.71], [0.48, 3.75, 7.92], [2.43, 3.15, 8.37], [1.44, 5.45, 8.78], [3.38, 4.82, 9.07], [1.48, 1.55, 9.31], [-4.38, 6.84, 9.71], [0.48, 3.27, 10.03], [2.42, 2.63, 10.39], [0.47, 5.27, 10.59], [2.42, 4.63, 10.99], [-6.31, 6.99, 11.33], [-4.37, 6.33, 11.72], [1.45, 3.08, 11.89], [-4.37, 8.37, 12.26], [0.49, 4.79, 12.65], [2.43, 4.16, 12.99], [0.51, 0.88, 13.23], [-5.33, 6.2, 13.61], [1.47, 2.58, 13.96], [-4.36, 7.86, 14.33], [1.47, 4.63, 14.44], [3.4, 3.98, 14.79], [-7.28, 6.28, 15.38], [2.46, 5.67, 15.76], [0.51, 2.26, 16.08], [-5.29, 7.67, 16.2], [1.48, 4.0, 16.33], [3.48, 3.53, 16.74], [-6.37, 6.05, 6.87], [-4.37, 5.48, 7.19], [0.52, 7.7, 7.62], [2.45, 7.16, 7.71], [0.48, 9.7, 7.92], [2.43, 9.09, 8.37], [-6.32, 5.45, 8.78], [-4.38, 4.82, 9.07], [1.48, 7.49, 9.31], [3.38, 6.84, 9.71], [0.48, 9.21, 10.03], [2.42, 8.57, 10.39], [0.47, 11.21, 10.59], [-5.34, 4.63, 10.99], [1.45, 6.99, 11.33], [3.39, 6.33, 11.72], [1.45, 9.02, 11.89], [3.38, 8.38, 12.28], [0.49, 10.74, 12.63], [-5.35, 4.15, 13.02], [0.49, 6.81, 13.21], [2.45, 6.21, 13.61], [1.44, 8.52, 13.94], [3.39, 7.87, 14.37], [1.43, 10.61, 14.48], [-4.41, 3.98, 14.85], [0.47, 6.22, 15.34], [-5.34, 5.66, 15.84], [0.42, 8.23, 15.81], [2.33, 7.62, 16.16], [1.29, 9.95, 16.37], [3.24, 9.44, 16.81], [-2.49, 6.05, 6.87], [-0.49, 5.48, 7.19], [4.4, 7.7, 7.62], [-1.43, 1.22, 7.71], [-3.4, 3.75, 7.92], [-1.45, 3.15, 8.37], [-2.44, 5.45, 8.78], [-0.5, 4.82, 9.07], [5.36, 7.49, 9.31], [-0.5, 0.89, 9.71], [-3.4, 3.27, 10.03], [-1.46, 2.63, 10.39], [-3.41, 5.27, 10.59], [-1.46, 4.63, 10.99], [5.33, 6.99, 11.33], [-0.49, 0.39, 11.72], [-2.43, 3.08, 11.89], [-0.49, 2.44, 12.28], [-3.4, 4.77, 12.65], [-1.46, 4.14, 13.03], [4.37, 6.83, 13.24], [6.33, 6.23, 13.6], [-2.45, 2.57, 13.98], [-0.43, 1.92, 14.36], [-2.46, 4.63, 14.47], [-0.49, 3.89, 14.83], [4.36, 6.32, 15.4], [-1.53, 5.67, 15.7], [4.31, 8.26, 15.97], [-1.39, 1.78, 16.19], [-2.41, 3.99, 16.4], [-0.36, 4.82, 16.63], [-4.44, 4.82, 29.0], [-4.25, 6.37, 26.82], [-2.96, 5.39, 25.73], [-4.45, 4.84, 24.63], [-4.27, 6.45, 22.55], [-4.42, 4.9, 20.52], [-2.96, 5.42, 19.32], [-4.3, 6.38, 18.19], [1.66, 8.64, 29.0], [1.85, 10.19, 26.82], [3.13, 9.21, 25.73], [1.65, 8.66, 24.63], [1.8, 10.25, 22.54], [1.61, 8.62, 20.5], [3.15, 9.19, 19.6], [1.96, 10.17, 18.43], [-0.0, 6.51, 29.0], [0.19, 8.07, 26.82], [1.47, 7.09, 25.73], [-0.02, 6.54, 24.63], [0.12, 8.11, 22.54], [-0.04, 6.55, 20.36], [1.48, 7.1, 19.3], [0.22, 8.13, 18.15], [-1.67, 4.39, 29.0], [-1.48, 5.95, 26.82], [-0.19, 4.97, 25.73], [-1.68, 4.41, 24.63], [-1.51, 6.0, 22.52], [-1.65, 4.42, 20.42], [-0.2, 4.98, 19.29], [-1.49, 5.9, 18.1], [0.55, 11.18, 29.0], [0.74, 0.86, 26.82], [-5.73, 5.82, 25.73], [0.54, 11.21, 24.63], [0.71, 0.9, 22.54], [0.53, 11.24, 20.41], [-5.73, 5.85, 19.33], [0.76, 0.89, 18.09], [-1.11, 9.06, 29.0], [-0.92, 10.62, 26.82], [0.36, 9.64, 25.73], [-1.13, 9.08, 24.63], [-0.96, 10.65, 22.52], [-1.13, 9.06, 20.39], [0.37, 9.64, 19.36], [-0.88, 10.62, 18.23], [-2.77, 6.94, 29.0], [-2.58, 8.5, 26.82], [-1.3, 7.52, 25.73], [-2.79, 6.96, 24.63], [-2.62, 8.55, 22.53], [-2.76, 6.97, 20.39], [-1.29, 7.51, 19.21], [-2.61, 8.51, 18.18], [-0.56, 1.84, 29.0], [-0.37, 3.4, 26.82], [0.92, 2.42, 25.73], [-0.57, 1.87, 24.63], [-0.41, 3.44, 22.53], [-0.57, 1.85, 20.42], [0.88, 2.38, 19.34], [-0.34, 3.39, 18.16], [5.54, 5.66, 29.0], [5.73, 7.22, 26.82], [7.01, 6.24, 25.73], [5.53, 5.69, 24.63], [5.72, 7.24, 22.56], [5.54, 5.67, 20.39], [7.01, 6.28, 19.25], [5.68, 7.24, 18.24], [3.88, 3.54, 29.0], [4.07, 5.1, 26.82], [5.35, 4.12, 25.73], [3.86, 3.57, 24.63], [4.03, 5.15, 22.52], [3.87, 3.56, 20.41], [5.35, 4.12, 19.28], [4.04, 5.09, 18.19], [-5.55, 7.36, 29.0], [2.4, 2.98, 26.82], [-4.07, 7.94, 25.73], [-5.56, 7.39, 24.63], [2.36, 3.04, 22.53], [-5.56, 7.38, 20.44], [-4.06, 7.92, 19.32], [2.37, 2.96, 18.34], [4.43, 8.21, 29.0], [-3.14, 3.83, 26.82], [-1.85, 2.85, 25.73], [4.42, 8.23, 24.63], [-3.16, 3.88, 22.56], [4.47, 8.19, 20.54], [-1.85, 2.82, 19.35], [-3.21, 3.81, 18.43], [2.77, 6.09, 29.0], [2.96, 7.65, 26.82], [4.24, 6.67, 25.73], [2.75, 6.11, 24.63], [2.92, 7.68, 22.56], [2.73, 6.09, 20.43], [4.22, 6.65, 19.36], [3.0, 7.73, 18.35], [1.11, 3.97, 29.0], [1.3, 5.52, 26.82], [2.58, 4.54, 25.73], [1.09, 3.99, 24.63], [1.24, 5.58, 22.52], [1.07, 3.99, 20.4], [2.57, 4.57, 19.32], [1.27, 5.54, 18.17]], "largest_force_eV_per_A": 0.049}, "notes_on_the_results": {"warnings": ["The interface has rearranged, moving an atom of B in CoB by 1.4 Å. The work includes that, and another search could end elsewhere."]}, "run_times": ["structure search with the learned potential PET-MAD and D3 (240 atoms): 1,065 s on 16 vCPUs (AMD EPYC).", "r²SCAN+rVV10 relaxation of a slab in our DFT code, 7 runs (112 to 240 atoms): 47 to 1,015 s each on 16 vCPUs (AMD EPYC, Intel Xeon).", "r²SCAN+rVV10 single point of a slab in our DFT code, 7 runs (112 to 240 atoms): 29 to 774 s each on 16 vCPUs (AMD EPYC, Intel Xeon)."]}